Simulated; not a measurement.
{"formula": "Pd2RhTe4", "space_group": "C2/m", "property": "electric field gradients and quadrupole couplings", "method": {"name": "r²SCAN", "program": "our DFT code", "known_error": "In our tests on 74 crystals, 83 quadrupole couplings of various elements lay typically 10% from the measured ones, and within 25% four times in five, though small ones can be far off."}, "notes": ["The gradients are for atoms at rest. Vzz is the tensor's principal value of largest size. A coupling is the size of eQVzz/h, for the isotope's tabulated quadrupole moment Q (Stone, IAEA, INDC(NDS)-0833, 2021). A site's number counts its element's sites in the structure's order.", "Spin–orbit coupling is left out, which can move the gradients at and beside Te. In our tests it moved some heavy elements' by next to nothing, and Bi's in Bi₂Se₃ by over half.", "The gradient at Pd is what is left of large parts that cancel. In our repeats of gradients over 0.3 × 10²¹ V/m² that passed our other checks, our DFT code's and VASP's sizes differed by over a quarter at 3 of 36 sites of Pd and 12 of 55 of Pt."], "caution": "Some of these results are doubtful; see the notes after them.", "values": {"sites": {"Pd": {"Vzz_1e21_V_per_m2": 1.44, "asymmetry": 0.14, "Vzz_axis": "towards a neighbouring Te", "isotope": "105Pd", "quadrupole_coupling_size_MHz": 23.0, "highest_NQR_line_MHz": 6.87}, "Rh": {"Vzz_1e21_V_per_m2": -1.85, "asymmetry": 0.8}, "Te1": {"Vzz_1e21_V_per_m2": -14.2, "asymmetry": 0.75}, "Te2": {"Vzz_1e21_V_per_m2": -10.0, "asymmetry": 0.26}}}, "structure": {"cell": {"a": 13.006, "b": 4.103, "c": 6.931, "beta": 119.86}, "sites": [["Pd", "4i", 0.2656, 0, 0.2876], ["Rh", "2a", 0, 0, 0], ["Te", "4i", 0.1105, 0, 0.449], ["Te", "4i", 0.3687, 0, 0.0191]], "relaxed_in": "r²SCAN", "starting_structure": "a calculated one from the Alexandria database"}, "ground_state": {"method": "r²SCAN", "program": "our DFT code", "energy_above_hull_meV_per_atom": 51, "magnetic_order": "none"}, "notes_on_the_results": {"notes": ["By Löwdin's projections, Pd's d orbitals hold 9.26 electrons, and dxy + dx²−y² − (dxz + dyz)/2 − dz² is 0.00, with z along the axis of Vzz. These counts move charge from anions to cations, so they compare only between sites with like neighbours, and to about 0.03 electron. A positive imbalance makes Vzz more positive, but uneven p orbitals, which aren't counted, often outweigh it.", "At Rh, Te1 and Te2, a coarser mesh of k-points may change the gradient by up to a quarter, or by 0.04 × 10²¹ V/m² where it is small.", "Where the asymmetry is near 1, Vzz's sign and axis say little."]}, "run_times": {"this_property": ["Our DFT code, r²SCAN single point with electric field gradients, 2 runs (7 atoms): 17 s (1,323 k-points) and 28 s (2,400 k-points) on 16 vCPUs (AMD EPYC).", "Our DFT code, r²SCAN single point (7 atoms, 560 k-points): 13 s on 16 vCPUs (AMD EPYC).", "Together these used 15 vCPU-minutes."]}}